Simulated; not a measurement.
{"material": "YAs on 3C-SiC(110)", "family": "contacts to silicon carbide", "design": {"semiconductor": "3C-SiC", "face": "(110)", "contact": "YAs"}, "name": "YAs on 3C-SiC(110)", "semiconductor": "3C-SiC", "semiconductor_face": "(110)", "contact": "YAs", "contact_structure": "rock salt", "contact_space_group": "Fm-3m", "spin": "none, so any magnetic order is left out", "terminating_element": null, "segregated_element": null, "method": "Periodic cells of alternating semiconductor and contact, each with two interfaces and its own orientation of the contact, which takes the strain. The learned potential PET-MAD chose each cell's endings and arrangement. Our DFT code then relaxed all but the semiconductor's middle in r²SCAN (PAW, 480 eV). A barrier joins r²SCAN's Fermi level to the bulk's HSE06 band edges through the electrostatic potential in that middle, with spin–orbit coupling in the valence edge. It and the interface energy are means of the cell's two interfaces. The interface energy is against the bulk semiconductor and the strained contact, whose strain energy is the learned potential's, at the chemical potentials given, which are in the middle of any range that is left free, and against the pure element for any added atoms. That with no reservoir has each cell at the potentials that favour it least, of those that the two crystals allow. A relaxation has settled once its forces are under 0.12 eV/Å and the next step promises under 0.03 eV, or once they are under 0.35 eV/Å and two steps have gained under 0.03 eV.", "check_against_measurements": {"summary": "This method failed its comparison with measurements on such contacts. Against 8 published barriers of cleanly laid or reacted contacts on bare 6H-SiC, it was 0.39 eV off (root mean square), and 0.18 eV too high on average. Seven more, on oxygen-covered 3C-SiC, were 0.71 eV too low. Over all 15, the difference between two contacts was 0.51 eV off, which is worse than the 0.41 eV of predicting none, and had the right sign in only 12 of 23 pairs that differ by 0.2 eV or more. Most compounds, and interface energies, are unchecked. The calculated gaps are 0.11 to 0.14 eV under the measured ones in Hara's thesis (Kyoto University). So these values are this method's, and aren't known to be a real contact's.", "properties": {}}, "notes": ["arsenic's chemical potential is against its layers as r²SCAN relaxed them, which lie much further apart than in grey arsenic", "every interface is clean and at 0 K; the search lets the outer 3 to 4 Å of each crystal mix, which for a reactive metal can take up most or all of the contact, as that may be only 11 Å thick", "the search is short and can miss the lowest arrangement, and the barriers have no image lowering or band bending", "the k-mesh is shifted to leave out the zone's centre, so states at a band's very edge aren't sampled; a negative barrier means that the Fermi level lies in the band, and its size is rough", "VASP supplied the band edges' small steps from the k-mesh to the true extrema, and the spin–orbit shift"], "electron_barrier_eV": 0.59, "hole_barrier_eV": 1.63, "hse06_band_gap_eV": 2.22, "interface_energy_J_per_m2": 2.83, "interface_energy_with_no_reservoir_J_per_m2": 2.89, "values_are": "means over the cells", "cells_without_a_result": 0, "barrier_standard_error_eV": 0.24, "barrier_standard_error_is": "from these cells' scatter", "chemical_potentials_against_the_elements_eV": {"Si": -0.36, "C": -0.36, "Y": -1.83, "As": -1.83}, "cells": [{"contact_face": "(100)", "contact_strains_percent": [5.7, -0.3], "area_angstrom2": 53.6, "formula": "C52As15Si54Y15", "electron_barrier_eV": 0.84, "hole_barrier_eV": 1.39, "interface_energy_J_per_m2": 2.76, "k_mesh": [6, 4, 1], "largest_force_eV_per_angstrom": 0.042, "relaxation_settled": true, "thickest_mixed_layer_angstrom": 0.0, "contact_atoms": 30, "contact_atoms_over_3.6_angstrom_from_the_semiconductors": 18, "structure_from_the_learned_potential": {"lattice_angstrom": [[-6.157, 0.0, 0.0], [-3.079, -8.707, 0.0], [-0.023, 3.597, 35.69]], "species": ["As", "As", "Y", "Y", "As", "Y", "Y", "Y", "As", "As", "As", "Y", "C", "Si", "C", "Si", "Si", "C", "Si", "Si", "C", "C", "Si", "Si", "C", "C", "Si", "C", "Si", "C", "C", "Si", "Si", "Si", "C", "Si", "C", "Si", "C", "Si", "C", "Si", "C", "Si", "C", "Si", "C", "Si", "C", "Si", "C", "Si", "C", "Si", "C", "Si", "C", "Si", "C", "Si", "C", "Si", "C", "Si", "C", "Si", "C", "Si", "C", "Si", "C", "Si", "C", "Si", "C", "Si", "C", "Si", "C", "Si", "C", "Si", "C", "Si", "C", "Si", "C", "Si", "C", "Si", "C", "Si", "C", "Si", "C", "Si", "C", "Si", "Si", "C", "C", "Si", "C", "Si", "C", "C", "Si", "Si", "C", "C", "Si", "Si", "C", "Si", "Si", "C", "Si", "C", "Y", "As", "As", "As", "Y", "Y", "Y", "As", "Y", "Y", "As", "As", "Y", "Y", "Y", "As", "As", "As"], "cartesian_positions_angstrom": [[-3.785, -5.616, -15.05], [-6.997, -2.727, -14.998], [-3.802, -8.528, -14.984], [-3.924, -2.68, -14.956], [-6.887, -8.528, -14.862], [-6.868, -5.664, -14.958], [-3.838, -5.615, -12.291], [-0.993, -2.676, -12.184], [-6.696, -5.709, -11.984], [-3.746, -8.518, -11.94], [-4.129, -2.458, -11.906], [-6.471, -8.49, -10.83], [-4.581, -3.364, -10.055], [-6.178, -4.402, -9.97], [-1.468, -3.289, -9.929], [-2.972, -4.34, -9.892], [-3.194, -8.224, -9.66], [-3.092, -1.018, -8.597], [-4.601, -2.107, -8.56], [-1.561, -2.101, -8.535], [-6.135, -5.596, -8.536], [-6.166, -1.018, -8.502], [-7.763, -6.606, -8.438], [-4.518, -6.601, -8.423], [-3.053, -5.428, -8.381], [-4.632, -3.244, -6.995], [-3.082, -0.029, -6.991], [-1.525, -3.232, -6.956], [-6.161, -4.358, -6.959], [-7.699, -7.644, -6.895], [-4.616, -7.647, -6.887], [-3.069, -4.304, -6.904], [-9.236, -8.729, -6.88], [-7.697, -6.522, -5.38], [-6.154, -1.104, -5.371], [-4.621, -6.526, -5.379], [-3.08, -1.094, -5.41], [-4.618, -2.184, -5.404], [-6.157, -5.435, -5.406], [-1.538, -2.181, -5.39], [-3.082, -5.431, -5.385], [-6.157, -4.354, -3.848], [-7.696, -7.619, -3.848], [-3.079, -4.354, -3.848], [-4.618, -7.619, -3.848], [-3.079, 0.0, -3.848], [-4.618, -3.265, -3.848], [0.0, 0.0, -3.848], [-1.539, -3.265, -3.848], [-4.618, -2.177, -2.309], [-6.157, -5.442, -2.309], [-1.539, -2.177, -2.309], [-3.079, -5.442, -2.309], [-4.618, -6.531, -2.309], [-3.079, -1.088, -2.309], [-7.696, -6.531, -2.309], [-6.157, -1.088, -2.309], [-3.079, 0.0, -0.77], [-4.618, -3.265, -0.77], [0.0, 0.0, -0.77], [-1.539, -3.265, -0.77], [-3.079, -4.354, -0.77], [-4.618, -7.619, -0.77], [-6.157, -4.354, -0.77], [-7.696, -7.619, -0.77], [-4.618, -6.531, 0.77], [-3.079, -1.088, 0.77], [-7.696, -6.531, 0.77], [-6.157, -1.088, 0.77], [-1.539, -2.177, 0.77], [-3.079, -5.442, 0.77], [-4.618, -2.177, 0.77], [-6.157, -5.442, 0.77], [-3.079, -4.354, 2.309], [-4.618, -7.619, 2.309], [-6.157, -4.354, 2.309], [-7.696, -7.619, 2.309], [0.0, 0.0, 2.309], [-1.539, -3.265, 2.309], [-3.079, 0.0, 2.309], [-4.618, -3.265, 2.309], [-1.539, -2.177, 3.848], [-3.079, -5.442, 3.848], [-4.618, -2.177, 3.848], [-6.157, -5.442, 3.848], [-7.696, -6.531, 3.848], [-6.157, -1.088, 3.848], [-4.618, -6.531, 3.848], [-3.079, -1.088, 3.848], [0.002, 0.004, 5.38], [-1.542, -3.283, 5.37], [-3.078, 0.007, 5.381], [-4.617, -3.271, 5.41], [-6.158, -4.359, 5.391], [-7.696, -7.613, 5.405], [-3.078, -4.362, 5.404], [-4.616, -7.609, 5.384], [-1.539, -2.2, 6.88], [-4.626, -6.483, 6.904], [-6.159, -1.117, 6.888], [-3.076, -1.117, 6.896], [-7.694, -6.538, 6.958], [-6.172, -5.412, 6.954], [-4.616, -2.207, 6.992], [-3.064, -5.424, 6.994], [-4.642, -7.607, 8.381], [-0.1, -0.074, 8.427], [-3.011, -0.078, 8.438], [-1.533, -3.2, 8.499], [-7.719, -7.775, 8.534], [-6.139, -4.282, 8.534], [-3.096, -4.287, 8.56], [-4.608, -3.202, 8.593], [-1.428, -1.699, 9.659], [-4.724, -6.516, 9.89], [-6.229, -5.468, 9.93], [-7.676, -6.581, 9.965], [-3.115, -5.546, 10.053], [-4.313, -1.974, 10.831], [-3.558, -4.645, 11.908], [-0.866, -2.015, 11.936], [-7.159, -7.9, 11.976], [-6.694, -4.88, 12.199], [-3.864, -7.82, 12.264], [-6.987, -7.856, 14.945], [-3.869, -2.021, 14.848], [-3.769, -4.88, 14.956], [-0.797, -2.031, 14.971], [-6.852, -4.928, 15.025], [-3.913, -7.817, 15.016], [-3.849, -2.022, 17.758], [-3.873, -7.831, 17.858], [-6.91, -4.93, 17.903], [-6.965, -7.83, 17.847], [-3.831, -4.926, 17.844], [-0.769, -2.021, 17.838]]}, "structure_relaxed_in_r2scan": {"lattice_angstrom": [[-6.157, 0.0, 0.0], [-3.079, -8.707, 0.0], [-0.067, 3.624, 35.718]], "species": ["As", "As", "Y", "Y", "As", "Y", "Y", "Y", "As", "As", "As", "Y", "C", "Si", "C", "Si", "Si", "C", "Si", "Si", "C", "C", "Si", "Si", "C", "C", "Si", "C", "Si", "C", "C", "Si", "Si", "Si", "C", "Si", "C", "Si", "C", "Si", "C", "Si", "C", "Si", "C", "Si", "C", "Si", "C", "Si", "C", "Si", "C", "Si", "C", "Si", "C", "Si", "C", "Si", "C", "Si", "C", "Si", "C", "Si", "C", "Si", "C", "Si", "C", "Si", "C", "Si", "C", "Si", "C", "Si", "C", "Si", "C", "Si", "C", "Si", "C", "Si", "C", "Si", "C", "Si", "C", "Si", "C", "Si", "C", "Si", "C", "Si", "Si", "C", "C", "Si", "C", "Si", "C", "C", "Si", "Si", "C", "C", "Si", "Si", "C", "Si", "Si", "C", "Si", "C", "Y", "As", "As", "As", "Y", "Y", "Y", "As", "Y", "Y", "As", "As", "Y", "Y", "Y", "As", "As", "As"], "cartesian_positions_angstrom": [[-3.756, -5.653, -15.048], [-6.971, -2.751, -14.992], [-3.788, -8.564, -15.007], [-3.869, -2.722, -14.96], [-6.843, -8.571, -14.896], [-6.874, -5.693, -14.946], [-3.806, -5.708, -12.272], [-0.925, -2.698, -12.15], [-6.701, -5.742, -12.001], [-3.746, -8.563, -11.927], [-4.102, -2.538, -11.927], [-6.562, -8.562, -10.89], [-4.588, -3.346, -10.054], [-6.18, -4.394, -9.968], [-1.482, -3.3, -9.933], [-2.985, -4.39, -9.955], [-3.23, -8.216, -9.651], [-3.092, -1.01, -8.599], [-4.604, -2.105, -8.569], [-1.566, -2.111, -8.545], [-6.131, -5.597, -8.54], [-6.173, -1.012, -8.503], [-7.767, -6.588, -8.423], [-4.51, -6.578, -8.4], [-3.051, -5.419, -8.373], [-4.634, -3.244, -6.997], [-3.082, -0.025, -6.989], [-1.526, -3.23, -6.955], [-6.162, -4.358, -6.959], [-7.698, -7.641, -6.892], [-4.615, -7.643, -6.877], [-3.067, -4.305, -6.91], [-9.235, -8.727, -6.88], [-7.698, -6.523, -5.381], [-6.154, -1.104, -5.371], [-4.62, -6.525, -5.376], [-3.079, -1.095, -5.41], [-4.619, -2.184, -5.406], [-6.158, -5.434, -5.405], [-1.538, -2.183, -5.393], [-3.082, -5.427, -5.381], [-6.157, -4.354, -3.848], [-7.696, -7.619, -3.848], [-3.079, -4.354, -3.848], [-4.618, -7.619, -3.848], [-3.079, 0.0, -3.848], [-4.618, -3.265, -3.848], [0.0, 0.0, -3.848], [-1.539, -3.265, -3.848], [-4.618, -2.177, -2.309], [-6.157, -5.442, -2.309], [-1.539, -2.177, -2.309], [-3.079, -5.442, -2.309], [-4.618, -6.531, -2.309], [-3.079, -1.088, -2.309], [-7.696, -6.531, -2.309], [-6.157, -1.088, -2.309], [-3.079, 0.0, -0.77], [-4.618, -3.265, -0.77], [0.0, 0.0, -0.77], [-1.539, -3.265, -0.77], [-3.079, -4.354, -0.77], [-4.618, -7.619, -0.77], [-6.157, -4.354, -0.77], [-7.696, -7.619, -0.77], [-4.618, -6.531, 0.77], [-3.079, -1.088, 0.77], [-7.696, -6.531, 0.77], [-6.157, -1.088, 0.77], [-1.539, -2.177, 0.77], [-3.079, -5.442, 0.77], [-4.618, -2.177, 0.77], [-6.157, -5.442, 0.77], [-3.079, -4.354, 2.309], [-4.618, -7.619, 2.309], [-6.157, -4.354, 2.309], [-7.696, -7.619, 2.309], [0.0, 0.0, 2.309], [-1.539, -3.265, 2.309], [-3.079, 0.0, 2.309], [-4.618, -3.265, 2.309], [-1.539, -2.177, 3.848], [-3.079, -5.442, 3.848], [-4.618, -2.177, 3.848], [-6.157, -5.442, 3.848], [-7.696, -6.531, 3.848], [-6.157, -1.088, 3.848], [-4.618, -6.531, 3.848], [-3.079, -1.088, 3.848], [0.002, 0.005, 5.376], [-1.542, -3.281, 5.371], [-3.077, 0.007, 5.381], [-4.617, -3.272, 5.409], [-6.159, -4.359, 5.394], [-7.695, -7.611, 5.405], [-3.078, -4.362, 5.405], [-4.615, -7.604, 5.381], [-1.54, -2.197, 6.88], [-4.63, -6.482, 6.91], [-6.159, -1.112, 6.878], [-3.077, -1.111, 6.893], [-7.691, -6.535, 6.959], [-6.171, -5.407, 6.956], [-4.615, -2.203, 6.989], [-3.062, -5.421, 6.996], [-4.646, -7.598, 8.373], [-0.108, -0.048, 8.4], [-3.009, -0.059, 8.424], [-1.524, -3.19, 8.502], [-7.722, -7.774, 8.539], [-6.131, -4.289, 8.546], [-3.093, -4.284, 8.568], [-4.604, -3.189, 8.598], [-1.384, -1.69, 9.652], [-4.713, -6.569, 9.954], [-6.216, -5.476, 9.936], [-7.675, -6.571, 9.967], [-3.11, -5.527, 10.051], [-4.207, -2.04, 10.889], [-3.579, -4.721, 11.926], [-0.866, -2.05, 11.926], [-7.152, -7.928, 11.998], [-6.749, -4.894, 12.164], [-3.89, -7.905, 12.255], [-6.977, -7.874, 14.948], [-3.902, -2.05, 14.882], [-3.81, -4.907, 14.956], [-0.806, -2.051, 15.0], [-6.871, -4.94, 15.018], [-3.942, -7.838, 15.023], [-3.874, -2.028, 17.785], [-3.892, -7.845, 17.872], [-6.934, -4.945, 17.914], [-6.994, -7.843, 17.865], [-3.841, -4.94, 17.849], [-0.789, -2.035, 17.858]]}}, {"contact_face": "(110)", "contact_strains_percent": [5.7, 5.7], "area_angstrom2": 53.6, "formula": "C48As14Si48Y14", "electron_barrier_eV": 0.35, "hole_barrier_eV": 1.87, "interface_energy_J_per_m2": 2.91, "k_mesh": [4, 4, 1], "largest_force_eV_per_angstrom": 0.107, "relaxation_settled": true, "thickest_mixed_layer_angstrom": 0.0, "contact_atoms": 28, "contact_atoms_over_3.6_angstrom_from_the_semiconductors": 20, "structure_from_the_learned_potential": {"lattice_angstrom": [[6.157, 4.354, 0.0], [-6.157, 4.354, 0.0], [-1.554, 2.178, 32.805]], "species": ["Y", "Y", "As", "As", "As", "As", "Y", "Y", "Si", "Si", "C", "C", "C", "C", "Si", "Si", "C", "C", "Si", "Si", "Si", "Si", "C", "C", "Si", "C", "Si", "C", "Si", "C", "Si", "C", "Si", "C", "Si", "C", "Si", "C", "Si", "C", "Si", "C", "Si", "C", "Si", "C", "Si", "C", "Si", "C", "Si", "C", "Si", "C", "Si", "C", "Si", "C", "Si", "C", "Si", "C", "Si", "C", "Si", "C", "Si", "C", "Si", "C", "Si", "C", "Si", "C", "Si", "C", "Si", "C", "Si", "C", "Si", "C", "Si", "C", "Si", "C", "Si", "C", "C", "C", "Si", "Si", "Si", "Si", "C", "C", "Si", "Si", "C", "C", "C", "C", "Si", "Si", "Y", "Y", "As", "As", "As", "As", "Y", "Y", "Y", "Y", "As", "As", "Y", "Y", "As", "As", "Y", "Y", "As", "As"], "cartesian_positions_angstrom": [[1.552, 3.073, -12.423], [1.552, 7.426, -12.423], [-1.531, 2.821, -12.42], [-1.531, 7.175, -12.42], [1.541, 5.294, -10.57], [-4.616, 5.294, -10.57], [4.625, 4.507, -10.236], [-1.532, 4.507, -10.236], [1.539, 6.597, -8.576], [1.538, 2.244, -8.577], [3.11, 3.264, -8.474], [-3.047, 3.264, -8.474], [-0.034, 7.619, -8.472], [-0.034, 3.265, -8.472], [-1.54, 6.719, -8.158], [-1.54, 2.366, -8.158], [1.539, 5.464, -6.985], [1.539, 1.111, -6.985], [3.052, 4.353, -6.959], [0.026, 4.354, -6.958], [-6.131, 4.354, -6.958], [-3.106, 4.353, -6.959], [-1.541, 5.391, -6.897], [4.617, 5.391, -6.897], [1.54, 6.528, -5.407], [0.008, 3.27, -5.393], [-1.539, 6.543, -5.362], [-3.085, 3.27, -5.393], [-1.539, 2.189, -5.362], [3.072, 3.271, -5.394], [1.54, 2.174, -5.407], [0.007, 7.624, -5.393], [-3.079, 4.354, -3.848], [1.539, 5.442, -3.848], [0.0, 0.0, -3.848], [-1.539, 5.442, -3.848], [0.0, 4.354, -3.848], [-1.539, 1.088, -3.848], [3.079, 4.354, -3.848], [1.539, 1.088, -3.848], [-1.539, 6.531, -2.309], [-3.079, 3.265, -2.309], [1.539, 2.177, -2.309], [0.0, 7.619, -2.309], [1.539, 6.531, -2.309], [0.0, 3.265, -2.309], [-1.539, 2.177, -2.309], [3.079, 3.265, -2.309], [-6.157, 4.354, -0.77], [-1.539, 5.442, -0.77], [3.079, 4.354, -0.77], [1.539, 1.088, -0.77], [-3.079, 4.354, -0.77], [1.539, 5.442, -0.77], [0.0, 4.354, -0.77], [-1.539, 1.088, -0.77], [1.539, 2.177, 0.77], [0.0, 7.619, 0.77], [-1.539, 2.177, 0.77], [3.079, 3.265, 0.77], [-1.539, 6.531, 0.77], [-3.079, 3.265, 0.77], [1.539, 6.531, 0.77], [0.0, 3.265, 0.77], [3.079, 4.354, 2.309], [1.539, 1.088, 2.309], [0.0, 4.354, 2.309], [-1.539, 1.088, 2.309], [-6.157, 4.354, 2.309], [-1.539, 5.442, 2.309], [-3.079, 4.354, 2.309], [1.539, 5.442, 2.309], [-1.539, 2.177, 3.848], [3.079, 3.265, 3.848], [1.539, 6.531, 3.848], [0.0, 3.265, 3.848], [1.539, 2.177, 3.848], [0.0, 7.619, 3.848], [-1.539, 6.531, 3.848], [-3.079, 3.265, 3.848], [-0.0, 4.35, 5.409], [-1.533, 1.092, 5.392], [-3.078, 4.364, 5.364], [1.533, 5.446, 5.392], [3.079, 4.364, 5.364], [-4.624, 5.446, 5.392], [-0.0, -0.004, 5.409], [-1.533, 5.446, 5.392], [-3.079, 3.209, 6.893], [3.078, 3.209, 6.893], [-1.514, 2.173, 6.96], [1.512, 2.172, 6.959], [-1.514, 6.526, 6.96], [1.512, 6.526, 6.959], [-0.0, 7.638, 6.984], [-0.0, 3.284, 6.984], [-3.078, 4.53, 8.165], [3.079, 4.53, 8.165], [4.586, 5.436, 8.471], [-1.571, 5.436, 8.471], [-4.586, 5.435, 8.472], [1.571, 5.435, 8.472], [-0.0, 0.062, 8.578], [-0.0, 4.416, 8.578], [-3.086, 2.319, 10.233], [3.071, 2.319, 10.233], [-0.007, 7.467, 10.571], [-0.007, 3.113, 10.571], [3.073, 5.0, 12.428], [-3.084, 5.0, 12.428], [-0.004, 5.25, 12.422], [-0.004, 0.897, 12.422], [3.075, 2.911, 14.397], [-3.082, 2.911, 14.397], [-0.007, 7.371, 14.429], [-0.007, 3.018, 14.429], [-0.004, 5.169, 16.403], [-0.004, 0.816, 16.403], [3.072, 5.099, 16.406], [-3.085, 5.099, 16.406], [3.076, 2.912, 18.41], [-3.081, 2.912, 18.41], [-0.007, 7.372, 18.381], [-0.007, 3.018, 18.381]]}, "structure_relaxed_in_r2scan": {"lattice_angstrom": [[6.157, 4.354, 0.0], [-6.157, 4.354, 0.0], [-1.543, 2.173, 32.796]], "species": ["Y", "Y", "As", "As", "As", "As", "Y", "Y", "Si", "Si", "C", "C", "C", "C", "Si", "Si", "C", "C", "Si", "Si", "Si", "Si", "C", "C", "Si", "C", "Si", "C", "Si", "C", "Si", "C", "Si", "C", "Si", "C", "Si", "C", "Si", "C", "Si", "C", "Si", "C", "Si", "C", "Si", "C", "Si", "C", "Si", "C", "Si", "C", "Si", "C", "Si", "C", "Si", "C", "Si", "C", "Si", "C", "Si", "C", "Si", "C", "Si", "C", "Si", "C", "Si", "C", "Si", "C", "Si", "C", "Si", "C", "Si", "C", "Si", "C", "Si", "C", "Si", "C", "C", "C", "Si", "Si", "Si", "Si", "C", "C", "Si", "Si", "C", "C", "C", "C", "Si", "Si", "Y", "Y", "As", "As", "As", "As", "Y", "Y", "Y", "Y", "As", "As", "Y", "Y", "As", "As", "Y", "Y", "As", "As"], "cartesian_positions_angstrom": [[1.541, 3.065, -12.428], [1.541, 7.418, -12.428], [-1.538, 2.83, -12.378], [-1.538, 7.183, -12.378], [1.54, 5.317, -10.553], [-4.617, 5.317, -10.553], [4.619, 4.55, -10.272], [-1.538, 4.55, -10.272], [1.54, 6.592, -8.565], [1.54, 2.238, -8.565], [3.118, 3.272, -8.483], [-3.039, 3.272, -8.483], [-0.039, 7.625, -8.483], [-0.039, 3.272, -8.483], [-1.539, 6.782, -8.072], [-1.539, 2.429, -8.072], [1.539, 5.464, -6.98], [1.539, 1.111, -6.98], [3.05, 4.355, -6.965], [0.029, 4.355, -6.965], [-6.128, 4.355, -6.965], [-3.108, 4.355, -6.965], [-1.539, 5.39, -6.904], [4.618, 5.39, -6.904], [1.539, 6.526, -5.405], [0.008, 3.273, -5.39], [-1.539, 6.551, -5.355], [-3.087, 3.274, -5.39], [-1.54, 2.198, -5.355], [3.07, 3.274, -5.39], [1.539, 2.173, -5.405], [0.008, 7.627, -5.39], [-3.079, 4.354, -3.848], [1.539, 5.442, -3.848], [0.0, 0.0, -3.848], [-1.539, 5.442, -3.848], [0.0, 4.354, -3.848], [-1.539, 1.088, -3.848], [3.079, 4.354, -3.848], [1.539, 1.088, -3.848], [-1.539, 6.531, -2.309], [-3.079, 3.265, -2.309], [1.539, 2.177, -2.309], [0.0, 7.619, -2.309], [1.539, 6.531, -2.309], [0.0, 3.265, -2.309], [-1.539, 2.177, -2.309], [3.079, 3.265, -2.309], [-6.157, 4.354, -0.77], [-1.539, 5.442, -0.77], [3.079, 4.354, -0.77], [1.539, 1.088, -0.77], [-3.079, 4.354, -0.77], [1.539, 5.442, -0.77], [0.0, 4.354, -0.77], [-1.539, 1.088, -0.77], [1.539, 2.177, 0.77], [0.0, 7.619, 0.77], [-1.539, 2.177, 0.77], [3.079, 3.265, 0.77], [-1.539, 6.531, 0.77], [-3.079, 3.265, 0.77], [1.539, 6.531, 0.77], [0.0, 3.265, 0.77], [3.079, 4.354, 2.309], [1.539, 1.088, 2.309], [0.0, 4.354, 2.309], [-1.539, 1.088, 2.309], [-6.157, 4.354, 2.309], [-1.539, 5.442, 2.309], [-3.079, 4.354, 2.309], [1.539, 5.442, 2.309], [-1.539, 2.177, 3.848], [3.079, 3.265, 3.848], [1.539, 6.531, 3.848], [0.0, 3.265, 3.848], [1.539, 2.177, 3.848], [0.0, 7.619, 3.848], [-1.539, 6.531, 3.848], [-3.079, 3.265, 3.848], [0.0, 4.349, 5.404], [-1.531, 1.096, 5.39], [-3.078, 4.374, 5.355], [1.532, 5.45, 5.39], [3.079, 4.374, 5.355], [-4.626, 5.45, 5.39], [0.0, -0.004, 5.404], [-1.531, 5.45, 5.39], [-3.079, 3.213, 6.905], [3.078, 3.213, 6.905], [-1.51, 2.178, 6.965], [1.51, 2.178, 6.965], [-1.51, 6.532, 6.965], [1.51, 6.532, 6.965], [0.0, 7.641, 6.98], [0.0, 3.287, 6.98], [-3.079, 4.607, 8.07], [3.078, 4.607, 8.07], [4.578, 5.448, 8.483], [-1.579, 5.448, 8.483], [-4.578, 5.448, 8.483], [1.579, 5.448, 8.483], [-0.0, 0.06, 8.565], [-0.0, 4.414, 8.565], [-3.08, 2.373, 10.273], [3.077, 2.373, 10.273], [-0.001, 7.493, 10.553], [-0.001, 3.139, 10.553], [3.077, 5.004, 12.376], [-3.08, 5.004, 12.376], [-0.002, 5.24, 12.428], [-0.002, 0.886, 12.428], [3.076, 2.911, 14.392], [-3.081, 2.911, 14.392], [-0.002, 7.364, 14.421], [-0.002, 3.01, 14.421], [-0.002, 5.178, 16.398], [-0.002, 0.824, 16.398], [3.076, 5.112, 16.397], [-3.081, 5.112, 16.397], [3.076, 2.91, 18.404], [-3.081, 2.91, 18.404], [-0.003, 7.363, 18.376], [-0.003, 3.009, 18.376]]}}], "notes_on_the_results": {"notes": ["the search could add or remove atoms at the chemical potentials given, as if from a reservoir, and the interface energy includes what that gained; had the two crystals been their only source, with pure elements left over, the same cells would give 2.89 J/m², or less if those elements reacted in turn"]}, "run_times": ["structure search with the learned potential PET-MAD, 2 runs (124 to 136 atoms): 483 to 740 s each on 16 vCPUs (AMD EPYC).", "r²SCAN relaxation in our DFT code, 2 runs (124 to 136 atoms): 96 to 110 s each on 16 vCPUs (AMD EPYC, Intel Xeon).", "r²SCAN single point in our DFT code (136 atoms): 343 s on 16 vCPUs (Intel Xeon).", "r²SCAN single point in our DFT code (124 atoms): 68 s on 16 vCPUs (AMD EPYC)."]}